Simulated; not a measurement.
{"series": "CH3NCH*, on the clean faces of conductors", "what_changes": "the face", "about": "These values are gathered from the members' own records, and the series may have further members that aren't given here. A pair of members is compared in the methods that have both. The methods disagree on it if two put it in opposite orders, each by more than any stated margin, and it's otherwise too close to tell if one is within that margin. Signs are counted likewise. A percentage is null where the mean size is within the margin. Agreement between methods doesn't show that they're right.", "quantities": [{"quantity": "the energy of 2 CH4(g) + NH3(g) → CH3NCH* + 3.5 H2(g), in eV", "methods_and_checks": ["Plane-wave PAW DFT. rev-vdW-DF2 made the structures and vibrations, from starts that learned potentials proposed, and r²SCAN+rVV10, optB88-vdW and RPBE are single points on those structures. optB88-vdW is close kin to rev-vdW-DF2, so their agreement shows little, and RPBE has no dispersion, so it binds large fragments too weakly. A star marks what is adsorbed. Each fragment is alone in its cell on a clean face, where a film that grows is crowded and rough. Energies are electronic, with no zero-point energy unless they say so. Against 9 binding energies of H, O and small molecules on Ru, Rh and Ir, derived from measurements, the mean absolute error was 0.33 eV (29% of the mean size) in rev-vdW-DF2, 0.49 (43%) in r²SCAN+rVV10, 0.33 (29%) in optB88-vdW and 0.29 (25%) in RPBE. In rev-vdW-DF2, all of them were too strong. RPBE's error is mostly that of NH₃ and two alkanes, which it binds too weakly or not at all. In rev-vdW-DF2, 7 differences between them of over 0.2 eV (0.61 on average) were 25% off, and 100% had the right sign. So rev-vdW-DF2 missed our pass mark (0.2 eV and 25%, with differences under 50% off and 85% right in sign). Trends between faces are barely tested. No measured case had a halogen, a precursor or a large ligand, or was on Mo or a compound."], "members": [{"member": "Al₃Sc(111)", "rev-vdW-DF2": 1.6, "r²SCAN+rVV10": 1.89, "optB88-vdW": 1.5, "RPBE": 2.69}, {"member": "Al₃Ta(110)", "rev-vdW-DF2": 2.07, "r²SCAN+rVV10": 2.42, "optB88-vdW": 1.93, "RPBE": 2.82}, {"member": "Al₃Ti(110)", "rev-vdW-DF2": 2.05, "r²SCAN+rVV10": 2.43, "optB88-vdW": 1.95, "RPBE": 3.2}, {"member": "C49-TiSi₂(021)", "rev-vdW-DF2": 1.7, "r²SCAN+rVV10": 1.99, "optB88-vdW": 1.64, "RPBE": 2.71}, {"member": "C54-TiSi₂(111)", "rev-vdW-DF2": 1.78, "r²SCAN+rVV10": 2.11, "optB88-vdW": 1.73, "RPBE": 2.93}, {"member": "C54-TiSi₂(131)", "rev-vdW-DF2": 1.23, "r²SCAN+rVV10": 1.5, "optB88-vdW": 1.19, "RPBE": 2.38}, {"member": "Co(0001)", "rev-vdW-DF2": 1.77, "r²SCAN+rVV10": 2.16, "optB88-vdW": 1.77, "RPBE": 3.02}, {"member": "CoAl(110)", "rev-vdW-DF2": 1.29, "r²SCAN+rVV10": 1.44, "optB88-vdW": 1.29, "RPBE": 2.43}, {"member": "CoSi(100)", "rev-vdW-DF2": 1.78, "r²SCAN+rVV10": 2.03, "optB88-vdW": 1.72, "RPBE": 2.7}, {"member": "CoSi₂(110)", "rev-vdW-DF2": 1.62, "r²SCAN+rVV10": 1.84, "optB88-vdW": 1.5, "RPBE": 2.59}, {"member": "CoSi₂(111)", "rev-vdW-DF2": 1.89, "r²SCAN+rVV10": 2.04, "optB88-vdW": 1.88, "RPBE": 2.81}, {"member": "CsCl-type RuSi(110)", "rev-vdW-DF2": 2.14, "r²SCAN+rVV10": 2.54, "optB88-vdW": 2.12, "RPBE": 3.17}, {"member": "Cu(111)", "rev-vdW-DF2": 2.9, "r²SCAN+rVV10": 3.03, "optB88-vdW": 2.84, "RPBE": 3.93}, {"member": "D0₂₃-ZrAl₃(110)", "rev-vdW-DF2": 1.64, "r²SCAN+rVV10": 1.95, "optB88-vdW": 1.52, "RPBE": 2.42}, {"member": "HfN(100)", "rev-vdW-DF2": 1.65, "r²SCAN+rVV10": 1.77, "optB88-vdW": 1.43, "RPBE": 2.48}, {"member": "HfSi(210)", "rev-vdW-DF2": 1.73, "r²SCAN+rVV10": 2.07, "optB88-vdW": 1.68, "RPBE": 2.93}, {"member": "Ir(111)", "rev-vdW-DF2": 1.37, "r²SCAN+rVV10": 1.53, "optB88-vdW": 1.35, "RPBE": 2.47}, {"member": "IrSi(011)", "rev-vdW-DF2": 1.47, "r²SCAN+rVV10": 1.61, "optB88-vdW": 1.47, "RPBE": 2.42}, {"member": "MnP-type RhSi(011)", "rev-vdW-DF2": 1.87, "r²SCAN+rVV10": 2.14, "optB88-vdW": 1.84, "RPBE": 2.84}, {"member": "Mo(110)", "rev-vdW-DF2": 0.5, "r²SCAN+rVV10": 0.63, "optB88-vdW": 0.52, "RPBE": 1.7}, {"member": "Mo(111)", "rev-vdW-DF2": 1.23, "r²SCAN+rVV10": 1.4, "optB88-vdW": 1.27, "RPBE": 2.51}, {"member": "Mo(321)", "rev-vdW-DF2": 0.74, "r²SCAN+rVV10": 0.87, "optB88-vdW": 0.77, "RPBE": 1.88}, {"member": "Mo₃Si(110)", "rev-vdW-DF2": 1.88, "r²SCAN+rVV10": 2.24, "optB88-vdW": 1.87, "RPBE": 3.03}, {"member": "Mo₅Si₃(110)", "rev-vdW-DF2": 1.48, "r²SCAN+rVV10": 1.78, "optB88-vdW": 1.45, "RPBE": 2.69}, {"member": "NbSi₂(10-12)", "rev-vdW-DF2": 1.61, "r²SCAN+rVV10": 1.93, "optB88-vdW": 1.57, "RPBE": 2.75}, {"member": "Ni(111)", "rev-vdW-DF2": 1.85, "r²SCAN+rVV10": 2.12, "optB88-vdW": 1.84, "RPBE": 3.07}, {"member": "NiAl(100)", "rev-vdW-DF2": 0.63, "r²SCAN+rVV10": 0.88, "optB88-vdW": 0.48, "RPBE": 1.66}, {"member": "NiAl(110)", "rev-vdW-DF2": 2.13, "r²SCAN+rVV10": 2.28, "optB88-vdW": 2.11, "RPBE": 3.28}, {"member": "NiSi(010)", "rev-vdW-DF2": 1.35, "r²SCAN+rVV10": 1.48, "optB88-vdW": 1.28, "RPBE": 2.36}, {"member": "NiSi₂(111)", "rev-vdW-DF2": 2.36, "r²SCAN+rVV10": 2.67, "optB88-vdW": 2.29, "RPBE": 3.32}, {"member": "Ni₂Al₃(10-11)", "rev-vdW-DF2": 0.9, "r²SCAN+rVV10": 1.09, "optB88-vdW": 0.75, "RPBE": 1.99}, {"member": "Pt(111)", "rev-vdW-DF2": 1.65, "r²SCAN+rVV10": 1.77, "optB88-vdW": 1.63, "RPBE": 2.76}, {"member": "Rh(111)", "rev-vdW-DF2": 1.58, "r²SCAN+rVV10": 1.73, "optB88-vdW": 1.6, "RPBE": 2.81}, {"member": "RhAl(110)", "rev-vdW-DF2": 1.92, "r²SCAN+rVV10": 2.15, "optB88-vdW": 1.91, "RPBE": 3.02}, {"member": "Ru(0001)", "rev-vdW-DF2": 1.23, "r²SCAN+rVV10": 1.43, "optB88-vdW": 1.26, "RPBE": 2.45}, {"member": "RuAl(100)", "rev-vdW-DF2": 1.8, "r²SCAN+rVV10": 2.25, "optB88-vdW": 1.65, "RPBE": 2.56}, {"member": "RuAl(110)", "rev-vdW-DF2": 1.28, "r²SCAN+rVV10": 1.47, "optB88-vdW": 1.29, "RPBE": 2.43}, {"member": "ScSi(010)", "rev-vdW-DF2": 1.79, "r²SCAN+rVV10": 2.12, "optB88-vdW": 1.69, "RPBE": 2.84}, {"member": "TaSi₂(10-12)", "rev-vdW-DF2": 1.57, "r²SCAN+rVV10": 1.86, "optB88-vdW": 1.55, "RPBE": 2.81}, {"member": "TiN(100)", "rev-vdW-DF2": 2.51, "r²SCAN+rVV10": 2.72, "optB88-vdW": 2.33, "RPBE": 3.39}, {"member": "TiSi(210)", "rev-vdW-DF2": 1.88, "r²SCAN+rVV10": 2.24, "optB88-vdW": 1.82, "RPBE": 3.08}, {"member": "Ti₅Si₃(0001)", "note": "It has no spin in r²SCAN+rVV10, which would make the slab a stronger magnet. Its energy includes rev-vdW-DF2's change with spin less the clean slab's, of -0.01 eV. It had the program's warning on its electronic state: unconfirmed state.", "rev-vdW-DF2": 0.02, "r²SCAN+rVV10": 0.26, "optB88-vdW": 0.06, "RPBE": 1.47}, {"member": "W(110)", "rev-vdW-DF2": 0.31, "r²SCAN+rVV10": 0.3, "optB88-vdW": 0.38, "RPBE": 1.49}, {"member": "ZrSi₂(021)", "rev-vdW-DF2": 1.59, "r²SCAN+rVV10": 1.88, "optB88-vdW": 1.51, "RPBE": 2.56}, {"member": "β-Mo₂N(001)", "rev-vdW-DF2": 1.02, "r²SCAN+rVV10": 1.29, "optB88-vdW": 1.0, "RPBE": 2.33}, {"member": "γ-TiAl(110)", "rev-vdW-DF2": 1.67, "r²SCAN+rVV10": 2.02, "optB88-vdW": 1.62, "RPBE": 2.94}, {"member": "δ-Ni₂Si(100)", "rev-vdW-DF2": 1.86, "r²SCAN+rVV10": 2.09, "optB88-vdW": 1.83, "RPBE": 2.8}, {"member": "ε-TaN(10-11)", "rev-vdW-DF2": 0.09, "r²SCAN+rVV10": 0.17, "optB88-vdW": 0.01, "RPBE": 1.31}, {"member": "η₂-CuAl(001)", "rev-vdW-DF2": 1.6, "r²SCAN+rVV10": 1.94, "optB88-vdW": 1.42, "RPBE": 2.45}, {"member": "θ-CuAl₂(001)", "rev-vdW-DF2": 1.55, "r²SCAN+rVV10": 1.82, "optB88-vdW": 1.4, "RPBE": 2.45}, {"member": "θ-CuAl₂(101)", "rev-vdW-DF2": 2.08, "r²SCAN+rVV10": 2.27, "optB88-vdW": 1.98, "RPBE": 3.03}], "agreement": {"margin": 0.05, "all methods but RPBE": {"on_each_member's_sign": {"agree": 49, "disagree": 0, "too_close_to_tell": 2}, "on_each_pair's_order": {"agree": 1081, "disagree": 40, "too_close_to_tell": 154}}, "all methods": {"on_each_member's_sign": {"agree": 49, "disagree": 0, "too_close_to_tell": 2}, "on_each_pair's_order": {"agree": 994, "disagree": 100, "too_close_to_tell": 181}}, "r²SCAN+rVV10 against rev-vdW-DF2": {"on_each_member's_sign": {"agree": 50, "disagree": 0, "too_close_to_tell": 1}, "on_each_pair's_order": {"agree": 1111, "disagree": 16, "too_close_to_tell": 148}, "mean_difference": 0.244, "mean_absolute_difference_as_percent_of_the_mean_size": 15.7, "mean_absolute_difference_in_changes_between_members_as_percent_of_their_mean_size": 18.3}, "optB88-vdW against rev-vdW-DF2": {"on_each_member's_sign": {"agree": 49, "disagree": 0, "too_close_to_tell": 2}, "on_each_pair's_order": {"agree": 1133, "disagree": 5, "too_close_to_tell": 137}, "mean_difference": -0.0533, "mean_absolute_difference_as_percent_of_the_mean_size": 4.1, "mean_absolute_difference_in_changes_between_members_as_percent_of_their_mean_size": 12.2}, "RPBE against rev-vdW-DF2": {"on_each_member's_sign": {"agree": 50, "disagree": 0, "too_close_to_tell": 1}, "on_each_pair's_order": {"agree": 1034, "disagree": 58, "too_close_to_tell": 183}, "mean_difference": 1.08, "mean_absolute_difference_as_percent_of_the_mean_size": 69.4, "mean_absolute_difference_in_changes_between_members_as_percent_of_their_mean_size": 29.0}}}]}